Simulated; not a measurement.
{"formula": "Fe2Mo3O8", "space_group": "P6_3mc", "property": "relaxed structure and ground state", "method": {"name": "r²SCAN", "program": "ABINIT 10.8.3", "in_general": "The crystal is relaxed with density functional theory in ABINIT, a plane-wave PAW code, using r²SCAN, a meta-GGA functional, with spin. DFT starts from a learned potential's guess (PET-MAD or PET-OMat) where that lies near the starting structure, and from the starting structure too where the guess goes far. A few collinear magnetic orders are tried wherever a moment survives, and the relaxation keeps the starting symmetry unless such an order lowers it. All this is at 0 K, for perfectly ordered crystals, without zero-point energy, spin–orbit coupling, a Hubbard U or long-range dispersion forces. ABINIT's PAW files are the JTH set, which was made with PBE.", "caveats": ["In our tests r²SCAN made most magnetic metals' net moments too large, a few by over half. A weak moment can be several times too large, and even a large one may not be real.", "The ground state's runs didn't search the filling of the open d or f shell, so a state of lower energy, perhaps with a gap, may have been missed.", "With this program's PAW files, the formation energies of some oxides, nitrides and fluorides lay 0.04 to 0.07 eV per atom from another program's in tests."]}, "notes": ["In our tests r²SCAN made most magnetic metals' net moments too large, a few by over half. A weak moment can be several times too large, and even a large one may not be real."], "values": {"volume_Å3_per_atom": 11.04, "density_g_per_cm3": 6.1, "formation_energy_eV_per_atom": -1.876, "band_gap_eV": 0.0, "magnetic_order": "ferrimagnetic", "net_spin_moment_μB_per_formula_unit": 0.18, "largest_atomic_spin_moment_μB": 3.54}, "structure": {"cell": {"a": 5.776, "c": 9.934}, "sites": [["Fe", "2b", "1/3", "2/3", 0], ["Fe", "2b", "1/3", "2/3", 0.4319], ["Mo", "6c", 0.145, 0.855, 0.6996], ["O", "2a", 0, 0, 0.0574], ["O", "2b", "1/3", "2/3", 0.804], ["O", "6c", 0.1687, 0.8313, 0.3179], ["O", "6c", 0.4888, 0.5112, 0.582]], "relaxed_in": "r²SCAN", "starting_structure": "a measured one from the Crystallography Open Database", "before_relaxation": {"space_group": "P6_3mc", "cell": {"a": 5.781, "c": 10.06}, "sites": [["Fe", "2b", "1/3", "2/3", 0], ["Fe", "2b", "1/3", "2/3", 0.4384], ["Mo", "6c", 0.146, 0.854, 0.7004], ["O", "2a", 0, 0, 0.0581], ["O", "2b", "1/3", "2/3", 0.8018], ["O", "6c", 0.1665, 0.8335, 0.3152], ["O", "6c", 0.4872, 0.5128, 0.5859]]}}, "measured": ["Measured at an unlisted temperature: a = 5.781 Å and c = 10.060 Å (Kanazawa and Sasaki, Acta Crystallographica C, 1986; COD 9007714). The relaxed volume is 1.4% smaller. In the measured cell, the relaxed fractional coordinates put every atom within 0.06 Å of its measured place."], "notes_on_the_results": {"notes": ["Relaxed Fe₂Mo₃O₈: space group P6_3mc, 26 atoms in the primitive cell, 11.04 Å³ per atom, 6.10 g/cm³", "Neighbours: Fe1 has 4 O (1 at 1.95 and 3 at 1.96 Å) [FeO₄ tetrahedron, angles 104 to 115°]. Fe2 has 6 O (3 at 2.00 and 3 at 2.15 Å) [FeO₆ octahedron, angles 77 to 95°]. Mo has 6 O at 1.97 to 2.15 Å and 2 Mo at 2.51 Å [MoO₆ octahedron, angles 79 to 101°]. O1 has 3 Mo at 2.02 Å. O2 has 1 Fe at 1.95 Å and 3 Mo at 2.15 Å. O3 has 2 Mo at 1.97 Å and 1 Fe at 2.00 Å. O4 has 2 Fe at 1.96 and 2.15 Å and 2 Mo at 2.10 Å. The shortest Fe–Mo distance is 3.26 Å and Fe–Fe 3.40 Å.", "DFT ends in this structure from the starting structure.", "Formation energy: −1.876 eV per atom, from ferromagnetic bcc Fe (space group Im-3m), bcc Mo (space group Im-3m) and O₂ molecules.", "Magnetism: undecided, since the lowest states are too close to rank with confidence. One has a net moment of 8.0 μB per formula unit, and the results here are for another, which is ferrimagnetic, with a net moment of 0.18 μB per formula unit (μ₀M = 0.015 T). Spins are opposed in all of the Fe1–Fe2 pairs at 3.40 Å and in all at 4.29 Å. The moments within atomic spheres, whose radii are about 0.4 of each atom's shortest bond and so grow with it, are Fe1 3.29; Fe2 −3.54; Mo 0.09 and 0.04; O2 0.06; O3 −0.04 μB.", "This is the lowest state found from 16 collinear starts (seven more did not converge). On one structure close to the final one, rougher runs with fewer k-points give the states these energies in meV per Fe, by the share of Fe1–Fe2 pairs that are opposed: this order (all at 3.38 Å and all at 4.29 Å), −2.4; parallel, 0; all at 3.38 Å and none at 4.29 Å, +16.7; none at 3.38 Å and all at 4.29 Å, +45. With the full k-points, this state lies 2.6 meV per Fe below parallel spins. Its orbitals stay ordered only under a strain of 1.5%, more than they cause, so that was kept, and its energy is a little above its minimum.", "The starting symmetry leaves electrons in a partly filled degenerate level, so strains that split it were tried too, and led to this state. Parallel spins weren't found with the same distortion, so the small difference between the two may hold more than a coupling of the spins, and isn't counted as one.", "That distortion shifts atoms by up to 0.05 Å, which is averaged out in the structure above. Before that averaging, Fe2 has 6 O (3 at 2.00, 1 at 2.13 and 2 at 2.17 Å).", "Band gap (r²SCAN): none, so it is a metal. The density of states at the Fermi level, averaged over about 0.1 eV, is 0.36 per eV per atom. Its spin polarisation is 27%, in favour of the minority spin. It is on the verge of being a half-metal, and isn't counted as one: the minority spin has a gap of 0.26 eV, with the Fermi level within 0.05 eV of its lower edge."]}, "run_times": {"this_calculation": ["ABINIT, r²SCAN single point, 22 runs: from 9.6 min (26 atoms, 75 k-points, light settings) to 6.5 h (52 atoms, 54 k-points, spin-polarised, light settings) on 16 vCPUs, summing to 48 h.", "The learned potential PET-OMat, finite-difference Hessian to precondition DFT's relaxation, 7 runs: from 9 s to 18 s (both of those: 26 atoms) on 4 vCPUs, summing to 85 s.", "ABINIT, r²SCAN relaxation, unfinished, 3 runs (spin-polarised): from 8.0 h (26 atoms, 100 k-points) to 8.0 h (26 atoms, 75 k-points) on 16 vCPUs (AMD EPYC), summing to 24 h.", "ABINIT, r²SCAN relaxation, 4 runs (26 atoms, spin-polarised): from 2.6 h (75 k-points, 4 steps) to 7.4 h (75 k-points, 8 steps) on 16 vCPUs (AMD EPYC), summing to 18 h.", "ABINIT, r²SCAN single point, with its SCF unconverged, 2 runs (26 atoms, 75 k-points, spin-polarised, light settings): 3.7 to 4.3 h each on 16 vCPUs (AMD EPYC).", "ABINIT, check of an input that wasn't run, unfinished: 2 s on 16 vCPUs (AMD EPYC).", "ABINIT, r²SCAN single point, unfinished, 7 runs (52 atoms, spin-polarised): from 8.0 h (54 k-points, light settings) to 8.0 h (24 k-points, light settings) on 16 vCPUs (AMD EPYC), summing to 56 h.", "ABINIT, r²SCAN single point with band energies (26 atoms, 180 k-points, bands at 82 k-points, spin-polarised): 7.9 h on 16 vCPUs (AMD EPYC).", "Together these used 2589 vCPU-hours."]}}